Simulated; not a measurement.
{"formula": "Cd2UO5", "space_group": "C2/c", "property": "Bader charges", "method": {"name": "r²SCAN, with Bader's analysis of the density", "program": "our DFT code", "known_error": "In our tests on over 100 crystals, our DFT code's and VASP's mean charges of an element differed by 0.01 e in the median, and by about 0.3 e at most, in perchlorates, where our DFT code's match a calculation with all the electrons."}, "notes": ["Sites are numbered by element in the order of the structure's list, and are given only where an element's atoms differ by 0.05 e or more.", "A Bader charge is not an oxidation state: in a salt it's usually smaller, and in an alloy it also counts how the atoms share the space.", "Our own script averages the atoms' charges, and gives any maximum of the density on a bond between two like atoms of a non-metal or metalloid to those atoms.", "The values leave out spin–orbit coupling.", "The remaining notes are on the crystal's structure and ground state.", "Where empty 5f levels set the gap, that in r²SCAN can be far narrower than a hybrid functional's, and we haven't tested it against measurement.", "With spin–orbit coupling a gap in r²SCAN is usually too narrow, so it needn't be nearer the real one than the gap without."], "values": {"mean_charges_e": {"Cd": 1.36, "U": 2.99, "O": -1.14}, "charges_of_unlike_sites_e": {"O1": -1.22, "O2": -1.11, "O3": -1.14}, "mean_basin_volumes_Å3": {"Cd": 15.5, "U": 14.3, "O": 14.3}}, "structure": {"cell": {"a": 11.642, "b": 5.368, "c": 8.045, "beta": 111.25}, "sites": [["Cd", "8f", 0.1503, 0.4813, 0.2776], ["U", "4a", 0, 0, 0], ["O", "4e", 0, 0.1943, 0.25], ["O", "8f", 0.0906, 0.2954, 0.9681], ["O", "8f", 0.1656, 0.1723, 0.6377]], "relaxed_in": "r²SCAN", "starting_structure": "a calculated one from the Materials Project"}, "ground_state": {"method": "r²SCAN", "program": "our DFT code", "energy_above_hull_meV_per_atom": 22, "magnetic_order": "none"}, "run_times": {"this_property": ["Our DFT code, r²SCAN single point with Bader charges (16 atoms, 200 k-points): 14 s on 16 vCPUs (AMD EPYC)."]}}